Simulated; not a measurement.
{"formula": "La2MgNi", "space_group": "P4/mmm", "property": "electric field gradients and quadrupole couplings", "method": {"name": "r²SCAN", "program": "our DFT code", "known_error": "In our tests on 74 crystals, 83 quadrupole couplings of various elements lay typically 10% from the measured ones, and within 25% four times in five, though small ones can be far off."}, "notes": ["The gradients are for atoms at rest. Vzz is the tensor's principal value of largest size. A coupling is the size of eQVzz/h, for the isotope's tabulated quadrupole moment Q (Stone, IAEA, INDC(NDS)-0833, 2021).", "The gradient at Ni is less sure than the known error says. In our repeats of gradients over 0.3 × 10²¹ V/m² that passed our other checks, our DFT code's and VASP's sizes differed by over a quarter at 17 of 48 sites of Ni and 12 of 44 of Ir, against 4% of all others."], "caution": "Some of these results are doubtful; see the notes after them.", "values": {"sites": {"La": {"Vzz_1e21_V_per_m2": 1.0, "asymmetry": 0.0, "Vzz_axis": "along c (towards a neighbouring La)", "isotope": "139La", "quadrupole_coupling_size_MHz": 4.96, "highest_NQR_line_MHz": 1.06}, "Mg": {"Vzz_1e21_V_per_m2": -0.03}, "Ni": {"Vzz_1e21_V_per_m2": 0.03}}}, "structure": {"cell": {"a": 3.619, "c": 8.197}, "sites": [["La", "2g", 0, 0, 0.3004], ["Mg", "1c", 0.5, 0.5, 0], ["Ni", "1d", 0.5, 0.5, 0.5]], "relaxed_in": "r²SCAN", "starting_structure": "a calculated one from the Alexandria database"}, "ground_state": {"method": "r²SCAN", "program": "our DFT code", "energy_above_hull_meV_per_atom": 63, "magnetic_order": "none"}, "notes_on_the_results": {"notes": ["At Mg and Ni, a coarser mesh of k-points may change the gradient by up to a quarter, or by 0.04 × 10²¹ V/m² where it is small.", "At Mg the asymmetry comes out as 0.00, and 25Mg's coupling and highest NQR line as 0.132 and 0.04 MHz. Only Vzz is given as a value, and it shows only that the gradient is near zero, since in a metal so small a one may be mostly the k-mesh's noise.", "At Ni the asymmetry comes out as 0.00, and 61Ni's coupling and highest NQR line as 0.126 and 0.063 MHz. Only Vzz is given as a value, and it shows only that the gradient is near zero, since in a metal so small a one may be mostly the k-mesh's noise."]}, "run_times": {"this_property": ["Our DFT code, r²SCAN single point with electric field gradients (4 atoms, 9,216 k-points): 30 s on 16 vCPUs (Intel Xeon).", "Our DFT code, r²SCAN single point with electric field gradients (4 atoms, 3,584 k-points): 62 s on 4 vCPUs (Intel Xeon).", "Together these used 12 vCPU-minutes."]}}